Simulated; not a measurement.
{"what": "Modifying a surface, as before an etch: added HF, on a rearranged form of amorphous SiO₂ with free OH", "coverage": "8 HF molecules in the cell, which is 5.5 per nm²", "series": "The coverage changes, through 1, 2, 4, 6 and 8 in the cell.", "method": "Plane-wave PAW DFT in our DFT code, with a smooth cutoff centred on 570 eV, a Γ-centred 2×2 mesh, a dipole correction, and Gaussian smearing of 0.02 eV, extrapolated to zero. Slabs and gases were relaxed in r²SCAN+rVV10. RPBE, rev-vdW-DF2 and HSE06 are single points on the r²SCAN+rVV10 structures and lattice, and of those only rev-vdW-DF2 has dispersion. The cell keeps the untreated lattice, so a modified layer can be strained. Energies have no zero-point, thermal or spin–orbit terms, and none is a barrier. Each slab's energy had a search for lower electronic states, spin-polarised ones included (a lighter one in HSE06). Each gas is the lowest of a few shapes, in each functional's own lowest spin, which needn't be the measured ground state.", "starting_surface": "H₈O₅₈Si₂₉, over 145.1 Å². The slab was cut from a glass that the learned potential PET-MAD-S 1.6 quenched from the melt, and that r²SCAN+rVV10 relaxed to zero stress. Its lower part is held, and the cut bonds there are capped with H or OH. That potential chose which silanols to condense, and annealed the top, and r²SCAN+rVV10 then chose among several forms. This is one patch of 1.5 nm² of one glass, whose sites differ from each other and from other patches'. It has strained small rings, and hollows about 5 Å deep. Its two silanols are a vicinal pair, with no hydrogen bond. One top Si is strongly flattened, and may be unusually reactive. All that, and any count in its name, describes the surface as it was first made. A further search with nothing added, on learned potentials and then in DFT, found a rearranged form, which is the start here. Its energy against the first, in eV a cell, is -2.41 in r²SCAN+rVV10, -2.19 in RPBE and -2.13 in rev-vdW-DF2. Back bonds broken: 4 Si–O. New ones: 4 Si–O. Pairs of tetrahedra that share an edge, which may be unusually reactive: 1, against 0 at first. Atoms other than H, N, O, S and halogens that lie over 1.2 Å from the first places that they best match: 4 Si (up to 2.7 Å; 1 lifted, by up to 1.6). Its top, from which heights count, lies 1.7 Å above the first form's. A real surface needn't have this form.", "search": "Basin hopping with short anneals, on the learned potentials PET-MAD-XS and PET-MAD-S (1.6), which have no spin, tried 9,241 structures, with the added atoms on the surface, in its bonds and beneath it. From the lowest, 400 more were tried on another learned potential. The lowest from a search that began on the surface as it was first made was a start and a candidate too. The lowest structures at a neighbouring coverage (after a further search) and with other added elements were also tried here, first on a learned potential. The structure shown was missed by this coverage's own search, and found by a further search from a neighbouring coverage's lowest. The surface's own atoms could move, but none was added or lost. A structure didn't count if a molecule had come off (but for a hydride that hydrogen bonds hold), if two like added atoms had bonded, if one lay among the held atoms, or if it stood over 6 Å above the starting top. DFT calculated 26 of them and relaxed 20, with PET-MAD-S choosing the optimiser's steps. The lowest in this cell needn't be the real surface's form, nor one that it can reach.", "known_errors": "This surface's values haven't been checked against measurements. On elemental metals, r²SCAN+rVV10 overbound 14 measured adatoms by a mean 12% of their bonds (0.41 eV), and RPBE erred by 5%. Against nine measured enthalpies of reactions among main-group gases, the bare electronic energies were off by a mean 2% (0.16 eV) in r²SCAN+rVV10, 8% in RPBE, 5% in rev-vdW-DF2 and 2% in HSE06. Against four of tungsten's fluorides, which also lack spin–orbit coupling, r²SCAN+rVV10 overbound by a mean 7% (0.9 eV). Removal energies haven't been checked against measurements, and aren't etch rates. They can jump by several eV between coverages, with how well the hole heals. Of about 1,600 whose remaining atoms another calculation also reached, a fifth were over 10% lower with the rest in its lowest known form. RPBE's removal energies can be far below the others'. In one test each on Si, TiN and HfO₂, relaxing the slabs in RPBE at its own volume raised them by 1, 5 and 19% (up to 0.65 eV), which closed under a fifth of that difference. A second search, twice as hard and from another seed, ended over 0.05 eV a cell above or below the first in 3 of 78 plain overlayers, and in 33 of 76 rebuilt layers. Those 33 differed by a median 3% of the mean reaction energy (0.04 eV), and four by over 10%. On the same structures and one k-point, VASP differed from our DFT code by a mean 0.7% in both 173 reaction energies (0.01 eV) and 100 removal energies (0.03 eV). Lower structures can still have been missed. A rebuilt layer's shift of levels depends on the structure that its search ended in, which all the methods share. In 76 such layers a second search moved it by a mean 22% (0.24 eV) in r²SCAN+rVV10, and by up to 2 eV, with a change of sign. It moved 78 plain overlayers' shifts by a mean 4%, and seven of those by 0.05 to 0.5 eV.", "lowest_structure_in_r²SCAN+rVV10": "Back bonds broken in the cell: 10. Added atoms that lie beneath a neighbour, other than H on N, O or a halogen: 1. Atoms other than H, N, O, S and halogens that lie over 1.2 Å from the starting places that they best match: 7 Si (up to 2.9 Å; 2 lifted by over 1.5 Å, and at most 2.4). Still whole: 1 of the 8 HF. New bonds among the surface's own atoms: 4 Si–O. These changes count from the rearranged start. Of the back bonds of the surface as it was first made it breaks fewer (9), so some may only undo that rearrangement. Formed, and still on the surface: 2 H₂O.", "reaction_energies_eV (negative is downhill)": [{"reaction": "HF(g) → HF(surface, split or whole)", "mean_from_the_starting_surface": {"r²SCAN+rVV10": -1.3, "RPBE": -0.99, "rev-vdW-DF2": -1.19, "HSE06": -1.16}, "methods_on_its_sign": "they agree", "mean_from_6_to_8_in_the_cell": {"r²SCAN+rVV10": -0.69, "RPBE": -0.38, "rev-vdW-DF2": -0.62, "HSE06": -0.54}}], "taking_off_an_atom": {"about": "The energy to take one atom of the surface into the gas, alone or with ligands from within 5 Å. PET-MAD-S ranked up to 12 unlike atoms that have enough within that reach, mostly with only their own and the nearest others, and DFT relaxed what the easiest of those left behind. That had no further search, so each value is an upper bound on its reaction's energy in this cell. A lone atom was taken from a modified site. Bonds and moves are net changes, since a like atom can drop into the hole. Only these products were tried.", "from_this_surface": [{"leaves_as": "SiF₄(g)", "its_unpaired_electrons_in_r²SCAN+rVV10": 0, "energy_eV": {"r²SCAN+rVV10": 1.57, "RPBE": 0.51, "rev-vdW-DF2": 1.35, "HSE06": 1.06}, "methods_on_the_sign": "they agree", "bonds_cut": {"Si–O": 2, "F–H": 1, "Si–F": 1}, "net_bonds_gained_by_the_rest": {"Si–O": 1, "O–H": 1}, "its_ligands": "It had 2 of its 4 ligands, and took 2 from other atoms.", "atoms_tried": 3, "largest_move_of_the_rest_Å": 3.35, "with_the_rest_in_its_lowest_known_form": {"about": "Another calculation reached a lower structure of the remaining atoms, by taking SiF₄ off the surface with added HF (8 in the cell), in another structure of that surface. Getting there from this one may take several hops, which weren't calculated.", "energy_eV": {"r²SCAN+rVV10": 1.38, "RPBE": 0.29, "rev-vdW-DF2": 1.19, "HSE06": 0.88}}}, {"leaves_as": "H₂O(g)", "its_unpaired_electrons_in_r²SCAN+rVV10": 0, "energy_eV": {"r²SCAN+rVV10": 0.54, "RPBE": 0.09, "rev-vdW-DF2": 0.52, "HSE06": 0.39}, "methods_on_the_sign": "they agree", "bonds_cut": {"Si–O": 1, "F–H": 1}, "net_bonds_gained_by_the_rest": {"Si–F": 1}, "its_ligands": "It had 1 of its 2 ligands, and took 1 from other atoms.", "atoms_tried": 11, "largest_move_of_the_rest_Å": 2.23}]}, "the_modified_layer": {"about": "All in r²SCAN+rVV10, as means over each group. For the surface's own atoms, two numbers are the values before and after the modification. Bonds are judged by distance. A back bond joins two of the starting surface's atoms, other than H and terminal groups, and counts as broken once it's 25% longer or another atom has gone into it. ICOHP (more negative for a stronger covalent bond, and not a bond energy) and the bond order ICOBI come from our DFT code's own, still provisional projection, and compare only between bonds of the same elements. Bader's charges are left out where their basins are in doubt. Löwdin's depend on the projection, and show only trends.", "added_atoms": [{"atoms": "6 F, bonded to 1 Si", "height_over_those_Å": 0.93, "Bader_charge_e": -0.86, "Löwdin_charge_e": -0.47, "F–Si": {"length_Å": 1.574, "ICOHP_eV": -9.04, "ICOBI": 0.67}}, {"atoms": "1 F, bonded to 1 H", "height_over_those_Å": -0.21, "Bader_charge_e": -0.79, "Löwdin_charge_e": -0.49, "F–H": {"length_Å": 0.969, "ICOHP_eV": -8.8, "ICOBI": 0.59}}, {"atoms": "1 F, bonded to 1 Si, with at least one of those over 0.6 Å above it", "height_over_those_Å": -0.73, "Bader_charge_e": -0.87, "Löwdin_charge_e": -0.48, "F–Si": {"length_Å": 1.583, "ICOHP_eV": -8.92, "ICOBI": 0.66}}, {"atoms": "7 H, bonded to 1 O", "height_over_those_Å": -0.14, "Bader_charge_e": 0.65, "Löwdin_charge_e": 0.41, "H–O": {"length_Å": 0.984, "range_Å": [0.96, 1.02], "ICOHP_eV": -9.12, "ICOBI": 0.72}}, {"atoms": "1 H, bonded to 1 F", "height_over_those_Å": 0.21, "Bader_charge_e": 0.74, "Löwdin_charge_e": 0.47, "H–F": {"length_Å": 0.969, "ICOHP_eV": -8.8, "ICOBI": 0.59}}], "lowest_and_highest_added_atom_over_the_starting_top_Å": [-5.23, -0.16], "mean_distance_to_the_nearest_like_added_atom_Å": {"H": 2.02, "F": 3.07}, "the_surface's_atoms": [{"atoms": "5 O, bonded to 1 H of the added atoms", "rise_Å": 0.08, "Bader_charge_e": [-1.62, -1.44], "change_of_Löwdin_charge_e": 0.05, "back_bonds_an_atom": {"before": 1.6, "kept": 0.8, "broken": 0.8}, "kept_back_bonds": {"to": "Si", "length_Å": [1.64, 1.607], "ICOHP_eV": [-8.67, -9.41], "ICOBI": [0.741, 0.824]}}, {"atoms": "1 lifted O, bonded to 2 H of the added atoms", "rise_Å": 2.35, "Bader_charge_e": [-1.67, -1.22], "change_of_Löwdin_charge_e": 0.12, "back_bonds_an_atom": {"before": 2.0, "kept": 0.0, "broken": 2.0}}, {"atoms": "3 Si, bonded to 1 F of the added atoms", "rise_Å": -0.33, "Bader_charge_e": [3.34, 3.37], "change_of_Löwdin_charge_e": 0.07, "back_bonds_an_atom": {"before": 3.7, "kept": 2.3, "broken": 1.3, "new": {"O": 0.7}}, "kept_back_bonds": {"to": "O", "length_Å": [1.648, 1.609], "ICOHP_eV": [-8.52, -9.21], "ICOBI": [0.736, 0.786]}}, {"atoms": "2 lifted Si, bonded to 2 F of the added atoms", "rise_Å": 2.24, "Bader_charge_e": [3.35, 3.38], "change_of_Löwdin_charge_e": 0.16, "back_bonds_an_atom": {"before": 4.0, "kept": 2.0, "broken": 2.0}, "kept_back_bonds": {"to": "O", "length_Å": [1.625, 1.602], "ICOHP_eV": [-9.03, -9.23], "ICOBI": [0.772, 0.789]}}], "broken_back_bonds_in_the_cell": 10, "held_by_hydrogen_bonds_alone": {"H₂O": 2, "HF": 1}}, "levels_eV": {"about": "The edges are the highest filled and lowest empty levels on the mesh, from the vacuum over the top face. The whole slab's are often states of its untreated back, so the upper half's take only levels with a third or more of their weight above about the starting slab's middle, and can jump by 1 eV or more as a level crosses that share. They are a thin slab's, which may be surface states, and aren't the bulk's ionisation energy or electron affinity.", "edges": {"r²SCAN+rVV10": {"before": {"whole_slab": [-8.29, -1.95], "upper_half": [-8.29, -1.95]}, "after": {"whole_slab": [-8.61, -2.4], "upper_half": [-8.61, -2.4]}}, "HSE06": {"before": {"whole_slab": [-9.2, -1.76], "upper_half": [-9.2, -1.76]}, "after": {"whole_slab": [-9.62, -2.22], "upper_half": [-9.62, -1.73]}}}, "rise_of_the_vacuum_level_over_the_held_atoms'_potential": {"r²SCAN+rVV10": 0.56, "RPBE": 0.55, "rev-vdW-DF2": 0.55, "HSE06": 0.58}}, "other_structures": {"others_that_r²SCAN+rVV10_relaxed_to_within_0.01_to_0.2_eV_a_cell": 3, "some_with_other_sites_or_bonds (which needn't be the next lowest)": [{"r²SCAN+rVV10_energy_above_this_one_eV_a_cell": 0.15, "added_atoms": "8 F bonded to 1 Si; 8 H bonded to 1 O. Broken bonds of the surface's own: 10. New ones: 4."}, {"r²SCAN+rVV10_energy_above_this_one_eV_a_cell": 0.41, "added_atoms": "7 F bonded to 1 Si; 7 H bonded to 1 O; 1 F bonded to 1 H; 1 H bonded to 1 F. Broken bonds of the surface's own: 12. New ones: 4."}, {"r²SCAN+rVV10_energy_above_this_one_eV_a_cell": 4.6, "added_atoms": "5 F bonded to 1 H; 5 H bonded to 1 F; 3 F bonded to 1 Si; 3 H bonded to 1 O. Broken bonds of the surface's own: 0."}]}, "structure": {"about": "Relaxed in r²SCAN+rVV10, in Cartesian Å, and without its 30 deepest atoms.", "cell": [[12.048, 0.0, 0.0], [-0.184, 12.041, 0.0], [0.0, 0.0, 30.0]], "added": ["F 1.90 9.31 13.57", "F 10.08 6.54 13.40", "F 2.60 6.92 13.14", "H 4.35 6.08 12.72", "F 8.16 7.92 12.50", "H 8.55 3.65 12.23", "H 5.54 6.77 12.02", "H 5.47 4.47 11.87", "H 8.66 1.53 11.78", "F 11.59 1.05 11.56", "H 7.86 11.53 11.13", "F 7.28 10.79 10.92", "H 8.38 5.52 10.61", "F 2.68 6.08 10.08", "F 4.12 3.36 9.48", "H 8.59 4.99 8.50"], "others": ["O 8.17 2.80 12.47", "Si 2.02 8.22 12.45", "O 5.24 5.92 12.39", "H 7.21 2.95 12.38", "Si 9.26 6.87 12.10", "O 0.57 7.90 11.86", "O 5.61 3.49 11.66", "O 8.60 5.50 11.57", "H 6.43 9.05 11.47", "O 5.61 8.53 11.40", "O 9.00 0.69 11.31", "O 3.01 8.69 11.30", "O 10.19 7.56 10.99", "O 4.42 10.84 10.77", "Si 4.37 9.24 10.64", "Si 10.42 0.72 10.56", "Si 11.72 7.77 10.53", "O 5.40 1.25 10.33", "Si 5.43 2.86 10.21", "O 10.48 11.29 9.94", "O 0.15 6.46 9.70", "Si 4.59 11.98 9.65", "O 11.88 9.08 9.62", "O 10.49 1.87 9.43", "O 6.68 3.23 9.23", "O 3.32 0.33 9.09", "O 4.31 8.89 9.05", "Si 1.53 5.98 9.00", "Si 11.45 10.48 8.94", "O 8.31 5.82 8.92", "O 0.72 11.36 8.67", "O 6.64 7.88 8.50", "O 1.50 4.46 8.49", "O 5.52 11.43 8.42", "O 7.73 0.93 8.24", "Si 2.04 0.32 8.13", "O 8.07 10.41 8.10", "O 1.45 1.83 8.06", "Si 7.40 2.49 8.00", "Si 7.90 7.04 7.93", "Si 10.26 2.38 7.93", "Si 5.21 8.27 7.87", "O 8.85 3.22 7.83", "O 1.84 7.00 7.79", "O 9.15 8.04 7.73", "Si 6.97 11.54 7.73", "O 10.66 10.17 7.56", "Si 1.02 3.28 7.51", "O 11.44 3.36 7.46", "O 4.45 6.93 7.33", "Si 9.19 9.59 7.25", "O 10.22 1.10 6.92", "O 2.31 11.82 6.69", "O 6.49 2.59 6.68", "Si 2.98 7.04 6.65", "O 5.33 9.28 6.56", "O 7.42 6.46 6.52", "O 6.86 11.43 6.10", "O 1.63 3.49 6.02", "O 4.27 3.74 5.97", "O 2.97 8.44 5.83", "O 8.81 9.66 5.65", "O 4.44 1.17 5.64", "Si 5.28 2.54 5.62", "O 2.73 5.85 5.61"]}, "run_times": ["r²SCAN+rVV10 relaxation of the starting surface in our DFT code, with other functionals' single points, 2 runs (95 atoms): 413 to 640 s each on 16 vCPUs (AMD EPYC, Intel Xeon).", "r²SCAN+rVV10 relaxations of a gas in our DFT code, with other functionals' single points, 3 runs (2 to 5 atoms): 69 to 1,851 s each on 8 vCPUs (AMD EPYC).", "relaxations with the treatment undone, on the learned potential PET-MAD-S (1.6): 29 s on 16 vCPUs (AMD EPYC 9755).", "HSE06 single points in our DFT code, from r²SCAN+rVV10's states (95 atoms): 1,541 s on 32 vCPUs (AMD EPYC 9755).", "basin hopping on the learned potentials PET-MAD-XS and PET-MAD-S (1.6), 5 runs (111 atoms): 2,865 to 4,258 s each on 16 vCPUs (AMD EPYC, Intel Xeon).", "random changes to structures, with no calculation, 2 runs: 6 to 7 s each on 4 vCPUs (AMD EPYC).", "relaxations with a learned potential, and not DFT, 5 runs (111 atoms): 1 to 37 s each on one shared H100.", "r²SCAN+rVV10 relaxations of a coverage's candidates in our DFT code, with other functionals' single points, 3 runs (111 atoms): 632 to 3,164 s each on 16 vCPUs (AMD EPYC, AMD EPYC 9755, Intel Xeon 6975P-C).", "r²SCAN+rVV10 relaxations of the surfaces that products leave behind, in our DFT code, with other functionals' single points (106 atoms): 2,208 s on 16 vCPUs (AMD EPYC 9755).", "HSE06 single points in our DFT code, from r²SCAN+rVV10's states (111 atoms): 67 s on one H100."]}